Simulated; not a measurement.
{"formula": "CsPbBr3", "space_group": "Pm-3m", "property": "effective masses", "method": {"name": "r²SCAN+rVV10 without spin–orbit coupling or phonons, as the bare bands' conductivity masses, averaged over each edge's carriers at 300 K", "program": "The DFT code and BoltzTraP2 26.3.1"}, "notes": ["The distance to the next band is the least at one k-point, among the states within 0.1 eV of the edge.", "Spin–orbit coupling on its heavy atoms can change the masses markedly.", "The remaining notes are on the crystal's structure and ground state.", "A real form can lie above another if it is made at high pressure or temperature. DFT can also misrank two forms, as r²SCAN puts rutile above anatase, and hcp Co above bcc.", "Without spin–orbit coupling, the gap in r²SCAN+rVV10 of a compound of Pb, Bi or Po can be far wider than the real one, as it is in PbTe and Bi₂Te₃.", "With spin–orbit coupling a gap in r²SCAN+rVV10 is usually too narrow, so it needn't be nearer the real one than the gap without."], "caution": "Some of these results are doubtful; see the notes after them.", "structure": {"cell": {"a": 5.882}, "sites": [["Cs", "1a", 0, 0, 0], ["Pb", "1b", 0.5, 0.5, 0.5], ["Br", "3c", 0, 0.5, 0.5]], "relaxed_in": "r²SCAN+rVV10", "starting_structure": "a calculated one from the Materials Project"}, "values": {"electron_mass_mₑ": 0.27, "electron_density_of_states_mass_mₑ": 0.81, "effective_density_of_conduction_states_at_300_K_per_cm3": 1.8e+19, "conduction_bottom_at": "R", "distance_to_the_next_conduction_band_eV": 0.0, "hole_mass_mₑ": 0.17, "hole_density_of_states_mass_mₑ": 0.17, "effective_density_of_valence_states_at_300_K_per_cm3": 1.7e+18, "valence_top_at": "R", "distance_to_the_next_valence_band_eV": 1.73}, "measured": ["Measured on CsPbBr3 (Pnma): hole mass 0.26 m_e (angle-resolved photoelectron spectroscopy).", "Measured on CsPbBr3 (Pnma): hole mass 0.24 m_e (single crystal, angle-resolved photoelectron spectroscopy)."], "ground_state": {"method": "r²SCAN+rVV10", "program": "dft", "energy_above_hull_meV_per_atom": 36, "magnetic_order": "none"}, "notes_on_the_results": {"notes": ["Three bands meet at the conduction bottom, to within 5 meV.", "The remaining notes are on the crystal's structure and ground state.", "The crystal lies 36 meV per atom above another structure of this formula, one from the Materials Project in space group Pnma."], "on_the_method": {"known_error": "Spin–orbit coupling takes much of this crystal's gap, so these masses can be far off, which our tests don't cover."}}, "run_times": {"this_property": ["r²SCAN+rVV10 single point with band energies, 4 runs (5 atoms, 54 k-points): from 6 s (bands at 1 k-point) to 11 s (bands at 123 k-points) on 4 vCPUs (AMD EPYC), summing to 36 s.", "r²SCAN+rVV10 single point with band energies, 3 runs (5 atoms, 54 k-points): from 4 s to 8 s (both of those: bands at 320 k-points) on 16 vCPUs, summing to 19 s.", "BoltzTraP2, band interpolation and Boltzmann transport (5 atoms, 4 bands, 399 irreducible k-points): 8 s on 4 vCPUs (AMD EPYC).", "Together these used 8.0 vCPU-minutes."]}}